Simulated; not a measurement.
{"formula": "Mo3Mn8Si8", "space_group": "Pnma", "property": "relaxed structure and formation energy", "method": {"name": "r²SCAN", "program": "dft", "known_error": "On magnetic metals in our tests, it missed measured formation enthalpies by 0.08 eV per atom and volumes by 2% on average. Its competing phases and elements may have used any of our builds. Put on one zero, their energies agreed within 0.13 meV per atom in nine of ten, but about one magnetic run in fifty ended in another state."}, "notes": ["A learned potential took the relaxation's first steps, and DFT finished it. No distortion of lower symmetry was looked for, except any that an order of spins or orbitals brings, so the crystal may be unstable against one.", "The hull is built from a list of measured and predicted phases of these elements, in the same method. Most of those were relaxed by a learned potential and then loosely by DFT, which in a few left the potential's cell as it was.", "In our tests the cohesive energies of 22 transition metals missed by 0.4 eV per atom on average, and a compound carries its elements' errors in proportion.", "The states at the Fermi level are averaged over about 0.1 eV.", "A label such as Mo1 counts that element's sites, in the structure's order.", "The formation energy is relative to bcc Mo, antiferromagnetic δ-Mn (lower in r²SCAN than its usual form) and diamond Si.", "Our list of phases has no other structure of this formula, so none was compared.", "r²SCAN can give a metal moments that are too large, or that the real one lacks, and can choose the wrong order.", "r²SCAN's large moments on Mn made several metals' volumes over 5% too large in our tests."], "caution": "Some of these results are doubtful; see the notes after them.", "values": {"formation_energy_eV_per_atom": -0.402, "energy_above_hull_meV_per_atom": 0, "cohesive_energy_eV_per_atom": 4.62, "band_gap_eV": 0.0, "states_at_fermi_level_per_eV_per_atom": 0.36, "unenhanced_sommerfeld_coefficient_mJ_per_K2_per_mol_of_atoms": 0.85, "density_g_per_cm3": 6.44, "volume_Å3_per_atom": 12.91, "magnetic_order": "antiferromagnetic", "kind_of_order_is_decided_in_this_method": true, "net_moment_μB_per_formula_unit": 0.0, "dimensions_of_bonding": 3, "is_polar": false, "nearest_neighbours_Å": {"Mn–Si": 2.36, "Mn–Mn": 2.41, "Mo–Si": 2.48}, "neighbours": {"Mo1": "7 Si at 2.48 to 2.72 Å and 9 Mn at 2.91 to 3.18 Å", "Mo2": "7 Si at 2.56 to 2.74 Å, 8 Mn at 2.95 to 3.19 Å and 2 Mo at 3.05 Å", "Mo3": "7 Si at 2.48 to 2.71 Å, 7 Mn at 2.97 to 3.20 Å and 2 Mo at 3.05 Å", "Mn1": "6 Si at 2.43 to 2.78 Å, 5 Mn (1 at 2.66, 2 at 2.88 and 2 at 3.06 Å) and 4 Mo (2 at 2.95, 1 at 3.18 and 1 at 3.20 Å)", "Mn2": "6 Si (3 at 2.36, 1 at 2.37 and 2 at 2.63 Å), 5 Mn (1 at 2.76, 2 at 2.84 and 2 at 2.97 Å) and 3 Mo (2 at 2.97 and 1 at 3.10 Å)", "Mn3": "6 Si at 2.39 to 2.63 Å, 6 Mn at 2.76 to 2.97 Å and 2 Mo at 2.99 Å", "Mn4": "6 Si at 2.41 to 2.82 Å, 6 Mn at 2.66 to 3.06 Å and 3 Mo (2 at 2.91 and 1 at 3.19 Å)", "Mn5": "4 Mn (2 at 2.44 to 2.46 and 2 at 2.84 to 2.85 Å), 6 Si at 2.46 to 2.54 Å and 4 Mo (1 at 2.99, 2 at 3.06 and 1 at 3.15 Å)", "Mn6": "5 Si (2 at 2.40, 2 at 2.43 and 1 at 2.44 Å), 6 Mn (2 at 2.41 to 2.48 and 4 at 2.87 to 2.97 Å) and 2 Mo at 2.96 and 3.02 Å", "Si1": "5 Mn (1 at 2.37, 2 at 2.46 and 2 at 2.51 Å), 4 Mo (1 at 2.58, 1 at 2.65 and 2 at 2.71 Å) and 2 Si at 2.83 Å", "Si2 and Si4": "6 Mn at 2.40 to 2.63 Å, 2 Mo at 2.48 to 2.66 Å and 2 Si at 2.83 to 2.84 Å", "Si3": "6 Mn at 2.39 to 2.51 Å, 3 Mo (1 at 2.51 and 2 at 2.74 Å) and 2 Si at 2.84 Å", "Si5": "8 Mn (4 at 2.40 to 2.47 and 4 at 2.78 to 2.82 Å) and 2 Mo at 2.62 and 2.65 Å", "Si6": "7 Mn at 2.36 to 2.48 Å, 2 Mo at 2.72 Å and 2 Si at 2.83 Å", "Si7": "4 Mn at 2.36 to 2.53 Å, 2 Si at 2.39 and 2.51 Å and 3 Mo (1 at 2.54, 1 at 2.55 and 1 at 2.56 Å)"}, "lowest_mixture_of_other_formulas": [{"formula": "Mn5Si3", "space_group": "P6_3/mcm", "share_of_atoms": 0.632, "formation_energy_eV_per_atom": -0.378, "structure_is_from": "the Materials Project"}, {"formula": "Mo4MnSi3", "space_group": "I4/mcm", "share_of_atoms": 0.21, "formation_energy_eV_per_atom": -0.41, "structure_is_by_analogy": true}, {"formula": "MoSi2", "space_group": "I4/mmm", "share_of_atoms": 0.158, "formation_energy_eV_per_atom": -0.471, "structure_is_from": "the Materials Project"}], "energy_above_that_mixture_meV_per_atom": -3}, "structure": {"cell": {"a": 12.958, "b": 4.897, "c": 15.464}, "sites": [["Mo", "4c", 0.071, 0.25, 0.1966], ["Mo", "4c", 0.2505, 0.25, 0.4766], ["Mo", "4c", 0.3652, 0.25, 0.043], ["Mn", "4c", 0.1243, 0.25, 0.9961], ["Mn", "4c", 0.1347, 0.25, 0.6517], ["Mn", "4c", 0.3132, 0.25, 0.7497], ["Mn", "4c", 0.4509, 0.25, 0.5962], ["Mn", "8d", 0.0598, -0.0007, 0.3778], ["Mn", "8d", 0.1346, 0.0035, 0.827], ["Si", "4c", 0.0515, 0.25, 0.5152], ["Si", "4c", 0.2081, 0.25, 0.3085], ["Si", "4c", 0.2729, 0.25, 0.9002], ["Si", "4c", 0.4143, 0.25, 0.1983], ["Si", "4c", 0.45, 0.25, 0.4391], ["Si", "4c", 0.4981, 0.25, 0.7471], ["Si", "8d", 0.216, 0.0059, 0.118]], "relaxed_in": "r²SCAN", "before_relaxation": {"source": "a calculated one from the Materials Project", "space_group": "Pnma", "cell": {"a": 12.766, "b": 4.839, "c": 15.234}, "sites": [["Mo", "4c", 0.0664, 0.25, 0.196], ["Mo", "4c", 0.2477, 0.25, 0.4719], ["Mo", "4c", 0.3652, 0.25, 0.0423], ["Mn", "4c", 0.1224, 0.25, 0.9958], ["Mn", "4c", 0.136, 0.25, 0.656], ["Mn", "4c", 0.3121, 0.25, 0.7486], ["Mn", "4c", 0.4528, 0.25, 0.5934], ["Mn", "8d", 0.0601, 0.0041, 0.3784], ["Mn", "8d", 0.1348, 0.012, 0.8259], ["Si", "4c", 0.0519, 0.25, 0.5179], ["Si", "4c", 0.2095, 0.25, 0.3052], ["Si", "4c", 0.2744, 0.25, 0.8973], ["Si", "4c", 0.4112, 0.25, 0.1987], ["Si", "4c", 0.4489, 0.25, 0.4397], ["Si", "4c", 0.4952, 0.25, 0.7472], ["Si", "8d", 0.2137, 0.0018, 0.1186]]}}, "notes_on_the_results": {"notes": ["The relaxed crystal is itself among the listed phases, one from the Materials Project, and the Materials Project or the COD lists a sample in its space group.", "A non-collinear magnetic order, of which none was calculated, is likely to be lower."]}, "run_times": {"relaxation_and_ground_state": ["The learned potential PET-OMat, first guess at the structure, which DFT may not use (76 atoms): 11 s on 4 vCPUs (AMD EPYC).", "r²SCAN single point (76 atoms, 12 k-points, spin-polarised): 87 s on 4 vCPUs (AMD EPYC 9R45).", "r²SCAN single point, 99 runs (spin-polarised): from 49 s to 17 min (both of those: 76 atoms, 60 k-points, light settings) on 16 vCPUs, summing to 5.1 h.", "r²SCAN single point (76 atoms, 96 k-points, spin-polarised): 7 s on one H100 GPU.", "r²SCAN relaxation (76 atoms, 60 k-points, spin-polarised, 6 steps): 10 s on one H100 GPU.", "r²SCAN relaxation, 3 runs (76 atoms, 48 k-points, spin-polarised): from 4.6 min (7 steps) to 11 min (12 steps) on 16 vCPUs (AMD EPYC), summing to 22 min.", "r²SCAN single point with band energies (76 atoms, 96 k-points, bands at 74 k-points, spin-polarised): 6.7 min on 16 vCPUs (AMD EPYC).", "Together these used 90 vCPU-hours and 17 s of an H100."]}}